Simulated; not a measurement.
{"formula": "La2AgGa10", "space_group": "I4/mmm", "property": "electric field gradients and quadrupole couplings", "method": {"name": "r²SCAN", "program": "dft", "known_error": "In our tests on 74 crystals, 83 quadrupole couplings of various elements lay typically 10% from the measured ones, and within 25% four times in five, though small ones can be far off."}, "notes": ["The gradients are for atoms at rest. Vzz is the tensor's principal value of largest size. A coupling is the size of eQVzz/h, for the isotope's tabulated quadrupole moment Q (Stone, IAEA, INDC(NDS)-0833, 2021). A site's number counts its element's sites in the structure's order."], "caution": "Some of these results are doubtful; see the notes after them.", "values": {"sites": {"La": {"Vzz_1e21_V_per_m2": 1.68, "asymmetry": 0.0, "isotope": "139La", "quadrupole_coupling_size_MHz": 8.39, "highest_NQR_line_MHz": 1.8}, "Ag": {"Vzz_1e21_V_per_m2": 1.62, "asymmetry": 0.0}, "Ga1": {"Vzz_1e21_V_per_m2": -6.2, "asymmetry": 0.0, "Vzz_axis": "along c", "isotope": "69Ga", "quadrupole_coupling_size_MHz": 25.6, "highest_NQR_line_MHz": 12.8}, "Ga2": {"Vzz_1e21_V_per_m2": -1.69, "asymmetry": 0.0, "Vzz_axis": "along c (towards a neighbouring Ga)", "isotope": "69Ga", "quadrupole_coupling_size_MHz": 7.01, "highest_NQR_line_MHz": 3.5}, "Ga3": {"Vzz_1e21_V_per_m2": -1.68, "asymmetry": 0.0, "Vzz_axis": "along c (towards a neighbouring Ga)", "isotope": "69Ga", "quadrupole_coupling_size_MHz": 6.97, "highest_NQR_line_MHz": 3.48}, "Ga4": {"Vzz_1e21_V_per_m2": -4.57, "asymmetry": 0.85, "Vzz_axis": "along c (towards a neighbouring Ga)", "isotope": "69Ga", "quadrupole_coupling_size_MHz": 18.9, "highest_NQR_line_MHz": 10.5}}}, "structure": {"cell": {"a": 4.511, "c": 25.608}, "sites": [["La", "4e", 0, 0, 0.1476], ["Ag", "2a", 0, 0, 0], ["Ga", "4d", 0, 0.5, 0.25], ["Ga", "4e", 0, 0, 0.3014], ["Ga", "4e", 0, 0, 0.397], ["Ga", "8g", 0, 0.5, 0.0526]], "relaxed_in": "r²SCAN", "starting_structure": "a guess, made by putting other elements into another crystal's structure, and relaxing or resizing it with learned potentials"}, "ground_state": {"method": "r²SCAN", "program": "dft", "energy_above_hull_meV_per_atom": 0, "magnetic_order": "none"}, "notes_on_the_results": {"notes": ["By Löwdin's projections, Ga1's p orbital along the axis of Vzz holds 0.78 electrons, and the two across it 0.63 each on average; Ga2's p orbital along the axis of Vzz holds 0.76 electrons, and the two across it 0.75 each on average; Ga4's p orbital along the axis of Vzz holds 0.76 electrons, and the two across it 0.68 each on average. These counts move charge from anions to cations, so they compare only between sites with like neighbours, and to about 0.03 electron. In our tests an imbalance of under 0.2 electron followed the gradient poorly.", "At La and Ag, a coarser mesh of k-points may change the gradient by up to a quarter, or by 0.04 × 10²¹ V/m² where it is small.", "Where the asymmetry is near 1, Vzz's sign and axis say little."]}, "run_times": {"this_property": ["r²SCAN single point with electric field gradients (13 atoms, 800 k-points): 16 s on 16 vCPUs (AMD EPYC).", "r²SCAN single point with electric field gradients (13 atoms, 400 k-points): 33 s on 4 vCPUs (AMD EPYC).", "r²SCAN single point (13 atoms, 400 k-points): 48 s on 4 vCPUs (AMD EPYC).", "Together these used 9.7 vCPU-minutes."]}}